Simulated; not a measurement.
{"formula": "Zr2Co3", "space_group": "Cmce", "property": "plasma frequency and Fermi velocity", "method": {"name": "r²SCAN", "program": "The DFT code and BoltzTraP2 26.3.1", "known_error": "In our tests on 28 metals, its plasma frequencies missed the measured ones by 13% in the median and were mostly too high, most of all in the magnets Fe and FeSn, at 1.7 and 2.6 times the measured."}, "notes": ["BoltzTraP2 interpolated the bands from 810 irreducible k-points. The sums over the Fermi surface are at 300 K, without spin–orbit coupling. The plasma frequency is Drude's, unscreened. All electrons are taken to have one mean free path λ, which isn't calculated. Correlations that make electrons heavier are left out.", "These are the figures of the magnetic order that is given, and can change much with that order.", "The remaining notes are on the crystal's structure and ground state.", "r²SCAN puts the magnetic metals Cr, Fe and Co too low in energy beside many of their compounds, so one that has been made can seem unstable, most of all where that element is among its competing phases.", "r²SCAN can give a metal moments that are too large, or that the real one lacks, and can choose the wrong order."], "values": {"plasma_frequency_eV": 2.07, "rms_fermi_velocity_1e5_m_per_s": 1.92, "resistivity_times_mean_free_path_1e-16_ohm_m2": 24.0, "lowest_plasma_frequency_eV": 1.64, "highest_plasma_frequency_eV": 2.6, "resistivity_times_mean_free_path_along_best_axis_1e-16_ohm_m2": 16.2, "resistivity_times_mean_free_path_along_worst_axis_1e-16_ohm_m2": 35.1}, "structure": {"cell": {"a": 5.095, "b": 8.868, "c": 6.786}, "sites": [["Zr", "8f", 0, 0.1618, 0.4041], ["Co", "4a", 0, 0, 0], ["Co", "8e", 0.25, 0.3936, 0.25]], "relaxed_in": "r²SCAN", "starting_structure": "a calculated one from the Alexandria database"}, "ground_state": {"method": "r²SCAN", "program": "dft", "energy_above_hull_meV_per_atom": 84, "magnetic_order": "antiferromagnetic"}, "notes_on_the_results": {"notes": ["The plasma frequency is 2.60 eV along c, 1.84 along a and 1.64 along b, with a root mean square of 2.07. On their own k-mesh, these sums have 0.68 states per eV and atom at the Fermi level.", "The resistivity times λ is 16.2 × 10⁻¹⁶ Ω m² along c, 28.5 along a and 35.1 along b, with a harmonic mean of 24.0."]}, "run_times": {"this_property": ["r²SCAN single point with band energies, 13 runs (20 atoms, 280 k-points, spin-polarised): from 64 s (bands at 54 k-points) to 1.8 min (bands at 160 k-points) on 16 vCPUs (AMD EPYC), summing to 17 min.", "BoltzTraP2, band interpolation and Boltzmann transport, 4 runs (20 atoms, 30 bands): from 4 s (54 irreducible k-points) to 12 s (810 irreducible k-points) on 4 vCPUs (Intel Xeon), summing to 25 s.", "Together these used 4.6 vCPU-hours."]}}